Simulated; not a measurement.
{"material": "AlN with Ga on 16.7% of the cation sites and Y on 16.7% of the cation sites, stress-free", "series": ["AlN with 8 X on cation sites and 8 Y on cation sites, in a cell of 48 formula units, stress-free: the element X changes", "AlN with n Ga on cation sites and n Y on cation sites, in a cell of 48 formula units, stress-free: the number n changes", "AlN with 8 Ga on cation sites and 8 X on cation sites, in a cell of 48 formula units, stress-free: the element X changes"], "method": "Plane-wave PAW DFT in our DFT code, with static nuclei, in a neutral periodic cell of 48 formula units, Al32Ga8Y8N48. Structures were searched with the learned potential PET-MAD, which also proposed the steps, and relaxed on r²SCAN+rVV10's forces at the k-point (¼, ¼, ¼). Values in r²SCAN, PBEsol and LDA are each relaxed again in that functional, on its own lattice, and HSE06's are single points on the r²SCAN+rVV10 structures. Energies, gaps and charges are taken on four k-points that include Γ, after a search for lower electronic states, which also tries spin in the main method, and in the others if the gap is narrow. A gap is between the last filled and the first empty level there, a defect's included. The smooth cutoff is centred at 570 eV, or 510 eV in HSE06. The cell's size and c/a are free, and it keeps its hexagonal shape. The cations are in one fixed quasi-random arrangement. Coordinations are Hoppe's effective ones, with their weighted bond lengths. The dopants' and vacancies' sites aren't searched again in the reversed state, so it can differ in energy. Uniform reversal is a climbing elastic band on which the columns of atoms along c are held in step. The atoms are otherwise free. A barrier is its top over the starting state. That top wasn't tested for a second unstable direction, so a lower way may lie beside it. The polarisation is half the charge that a reversal moves along c, by Berry phases. Those phases, and the images' and the reversed state's energies, are at (¼, ¼, ¼). The steepest slope is the field along c at which the band's own path would run downhill throughout. Nothing is relaxed in a field, so it only estimates the intrinsic coercive field. Real films switch by nuclei and moving walls, at lower fields. The free path holds no atoms, and its barrier depends on the cell's size. It was searched with PET-MAD, on which its way between the saddles rests. The other methods have only the saddle that is highest in the main one.", "known_errors": ["The checks against measurements give mean differences, for r²SCAN+rVV10 unless another method is named. Our marks were set beforehand. A value's is in brackets, and changes between compositions or stresses have to be within 50% of their size, with 80% going the right way.", "The polarisation, against the remanent one of AlScN, AlBN, AlYN, AlGdN, GaScN and ZnMgO films: 7% off on 15 values (mark 10%); the changes are 37% off; 6 of 6 go the right way. This met our marks.", "The steepest slope of a uniform reversal's energy against its polarisation, in stress-free cells, against alloy films' coercive fields: 4.0 times as large on 9 values (mark 50%). This missed our marks. In clamped AlScN it's 6 times. Films switch by nuclei and moving walls.", "That slope's relative changes, against those of coercive fields: the changes are 39% off; 12 of 14 go the right way. This met our marks.", "Barriers have no measured values. Other dopants weren't checked, nor the effects of vacancies.", "VASP's r²SCAN+rVV10 differs by 1% on 6 barriers (of 228 meV per formula unit on average).", "In undoped crystals, on 24 barriers (of 409 meV per formula unit on average), the differences from the RPA are 3% for r²SCAN+rVV10, 4% for r²SCAN, 8% for PBEsol, 4% for LDA and 2% for HSE06.", "The free path is searched twice, the second time harder, and the lower sound one is kept. ", "Our DFT code warns that the Berry phases' mesh is coarse, but 2×2×4 k-points changed 7 polarisations by 0.2% at most.", "Another quasi-random arrangement of the dopants changed 12 uniform barriers by 4% on average, and 19 meV per formula unit at most."], "starting_state": {"r²SCAN+rVV10": {"a_A": 3.235, "c_A": 5.113, "c_over_a": 1.58, "mean_u": 0.3856, "least_and_most_buckling_of_a_column_A": [0.21, 0.7], "volume_per_cation_site_A3": 23.17, "by_element": {"Al": {"coordination": 4.0, "bond_A": 1.908, "bader_charge_e": 2.49}, "Ga": {"coordination": 4.0, "bond_A": 1.963, "bader_charge_e": 1.62}, "Y": {"coordination": 4.0, "bond_A": 2.205, "bader_charge_e": 1.97}, "N": {"coordination": 3.7, "bond_A": 1.935, "bader_charge_e": -2.26}}}, "gap_eV": {"r²SCAN+rVV10": 3.34, "HSE06": 4.14}}, "uniform_reversal": {"by the layered hexagonal structure": {"motion": "Each buckled layer flattens, and buckles the other way.", "barrier_meV_per_formula_unit": {"r²SCAN+rVV10": 261.8, "r²SCAN": 270.3, "PBEsol": 220.0, "LDA": 223.5, "HSE06": 257.0}, "polarisation_uC_per_cm2": {"r²SCAN+rVV10": 120.6, "r²SCAN": 120.4, "PBEsol": 119.7, "LDA": 121.6}, "steepest_slope_as_a_field_there_and_back_MV_per_cm": {"r²SCAN+rVV10": [29.4, 29.5], "r²SCAN": [30.4, 30.4], "PBEsol": [25.2, 25.2], "LDA": [26.1, 26.1]}, "reversed_state's_energy_meV_per_formula_unit": {"r²SCAN+rVV10": 1.7, "r²SCAN": 1.6, "PBEsol": 1.1, "LDA": 1.4}, "r²SCAN+rVV10": {"anions'_mean_travel_against_the_cations_A": 1.169, "effective_charge_of_an_anion_over_that_travel_e": -2.98, "images": {"charge_switched_uC_per_cm2": [0.0, 6.9, 16.6, 30.6, 51.6, 81.8, 121.2, 159.4, 189.3, 210.2, 224.3, 234.2, 241.1], "energy_meV_per_formula_unit": [0.0, 13.7, 52.6, 110.9, 179.8, 238.7, 261.8, 239.7, 182.2, 114.0, 55.1, 15.7, 1.7], "largest_force_left_eV_per_A": 0.03}}, "top": {"r²SCAN+rVV10": {"a_A": 3.407, "c_A": 4.43, "c_over_a": 1.3, "mean_u": 0.5005, "least_and_most_buckling_of_a_column_A": [-0.01, 0.01], "volume_per_cation_site_A3": 22.27, "by_element": {"Al": {"coordination": 4.2, "bond_A": 1.956, "bader_charge_e": 2.51}, "Ga": {"coordination": 4.1, "bond_A": 1.999, "bader_charge_e": 1.66}, "Y": {"coordination": 4.8, "bond_A": 2.218, "bader_charge_e": 1.96}, "N": {"coordination": 4.0, "bond_A": 1.987, "bader_charge_e": -2.27}}}, "gap_eV": {"r²SCAN+rVV10": 2.53, "HSE06": 3.25}}}}, "lowest_free_path_found": {"search": "PET-MAD relaxed 10 paths, towards 1 reversed state. The one that was kept, by its r²SCAN+rVV10 top, began as the route by the layered hexagonal structure, taken by single columns. It has 19 high summits in PET-MAD, of which r²SCAN+rVV10 refined 1.", "barrier_meV_per_formula_unit": {"r²SCAN+rVV10": 71.0, "r²SCAN": 66.2, "PBEsol": 69.7, "LDA": 73.8, "HSE06": 65.6}, "r²SCAN+rVV10": {"barrier_eV_per_cell": 3.41, "barrier_over_the_lowest_uniform_one": 0.27, "columns_at_the_top": {"under a fifth of the way": 10, "on their way": 1, "over four fifths of the way": 13}}, "top": {"r²SCAN+rVV10": {"a_A": 3.236, "c_A": 5.227, "c_over_a": 1.616, "mean_u": 0.5123, "least_and_most_buckling_of_a_column_A": [-0.78, 0.7], "volume_per_cation_site_A3": 23.7, "by_element": {"Al": {"coordination": 3.9, "bond_A": 1.9, "bader_charge_e": 2.49}, "Ga": {"coordination": 3.9, "bond_A": 1.959, "bader_charge_e": 1.62}, "Y": {"coordination": 4.0, "bond_A": 2.209, "bader_charge_e": 1.99}, "N": {"coordination": 3.6, "bond_A": 1.928, "bader_charge_e": -2.26}}}, "gap_eV": {"r²SCAN+rVV10": 3.01, "HSE06": 3.76}}}, "changes": {"from": "AlN, stress-free", "the barrier to uniform reversal by the layered hexagonal structure, in meV per formula unit": {"r²SCAN+rVV10": 35.6, "r²SCAN": 35.5, "PBEsol": 25.5, "LDA": 29.4, "HSE06": 33.4, "methods_agree_on_the_sign": "yes"}, "the barrier on the lowest free path found, in meV per formula unit": {"r²SCAN+rVV10": -24.0, "r²SCAN": -25.2, "PBEsol": -22.8, "LDA": -22.2, "HSE06": -26.4, "methods_agree_on_the_sign": "yes"}, "the polarisation that reverses by the layered hexagonal structure, in μC/cm²": {"r²SCAN+rVV10": -14.4, "r²SCAN": -14.3, "PBEsol": -14.1, "LDA": -14.4, "methods_agree_on_the_sign": "yes"}}, "r²SCAN+rVV10_structure_at_the_top_by_the_layered_hexagonal_structure": {"cell_A": [[10.222, 0.0, 0.0], [0.0, 11.804, 0.0], [0.0, 0.0, 8.86]], "fractional_positions": {"Al": "0.9938 0.0109 0.9678; 0.1625 0.2416 0.9689; 0.9960 0.1635 0.2251; 0.9946 0.0094 0.4760; 0.1577 0.2432 0.4746; 0.9970 0.1662 0.7179; 0.1631 0.4053 0.7199; 0.0006 0.6751 0.2310; 0.1617 0.9328 0.2220; 0.9952 0.4962 0.4821; 0.9901 0.6678 0.7130; 0.1619 0.9340 0.7212; 0.3289 0.1673 0.2291; 0.5023 0.4030 0.2232; 0.5080 0.2424 0.4714; 0.3407 0.4894 0.9619; 0.5054 0.7556 0.9510; 0.4994 0.9276 0.2273; 0.5077 0.7592 0.4876; 0.5010 0.9237 0.7152; 0.8318 0.2409 0.9582; 0.6717 0.1552 0.2341; 0.6697 0.9968 0.4740; 0.8317 0.2445 0.4844; 0.6717 0.1570 0.7082; 0.8289 0.4111 0.7166; 0.6636 0.5029 0.9521; 0.8395 0.9228 0.2317; 0.6687 0.5001 0.4887; 0.8336 0.7543 0.4813; 0.6702 0.6723 0.7172; 0.8343 0.9202 0.7128", "Ga": "0.1668 0.4057 0.2236; 0.3331 0.0038 0.9731; 0.3352 0.0088 0.4710; 0.3303 0.1657 0.7161; 0.5066 0.4110 0.7193; 0.3406 0.6656 0.7216; 0.6703 0.9933 0.9697; 0.8297 0.7603 0.9630", "Y": "0.0011 0.4944 0.9671; 0.1652 0.7612 0.9655; 0.1650 0.7623 0.4755; 0.5055 0.2438 0.9690; 0.3406 0.6626 0.2153; 0.3355 0.4861 0.4782; 0.8286 0.4083 0.2273; 0.6719 0.6739 0.2206", "N": "0.9979 0.0063 0.2212; 0.1576 0.2418 0.2269; 0.9939 0.1673 0.4784; 0.1443 0.4011 0.4860; 0.9936 0.0051 0.7230; 0.1621 0.2419 0.7175; 0.9962 0.1720 0.9653; 0.1856 0.3991 0.9571; 0.0176 0.5124 0.2375; 0.1536 0.7683 0.2230; 0.9826 0.6577 0.4826; 0.1610 0.9471 0.4769; 0.9975 0.4974 0.7126; 0.1560 0.7618 0.7213; 0.9806 0.6738 0.9640; 0.1592 0.9442 0.9669; 0.3332 0.0038 0.2262; 0.5069 0.2397 0.2340; 0.3326 0.1767 0.4616; 0.5247 0.4015 0.4767; 0.3342 0.0011 0.7183; 0.5051 0.2390 0.7058; 0.3166 0.1625 0.9838; 0.5069 0.4279 0.9644; 0.3376 0.4712 0.2085; 0.5007 0.7752 0.2180; 0.3557 0.6728 0.4817; 0.5023 0.9210 0.4792; 0.3302 0.4912 0.7318; 0.5071 0.7593 0.7220; 0.3537 0.6571 0.9564; 0.4996 0.9191 0.9635; 0.6683 0.9959 0.2352; 0.8316 0.2269 0.2272; 0.6709 0.1596 0.4765; 0.8300 0.4122 0.4872; 0.6692 0.9962 0.7091; 0.8313 0.2454 0.7146; 0.6869 0.1506 0.9663; 0.8107 0.4017 0.9546; 0.6451 0.4934 0.2230; 0.8544 0.7660 0.2363; 0.6673 0.6700 0.4869; 0.8380 0.9205 0.4749; 0.6708 0.5052 0.7174; 0.8322 0.7574 0.7094; 0.6672 0.6702 0.9521; 0.8373 0.9210 0.9703"}}, "run_times": ["one route's r²SCAN+rVV10 relaxations and elastic bands in our DFT code, with starts and steps from PET-MAD (96 atoms): 655 s on 8 vCPUs (AMD EPYC 9755).", "a search for paths with PET-MAD, and its r²SCAN+rVV10 saddles in our DFT code, 2 runs (96 atoms): 2,478 to 6,839 s each on 16 vCPUs (AMD EPYC 9755).", "r²SCAN+rVV10 single points in our DFT code, with a search for lower electronic states and Bader charges (96 atoms): 750 s on 8 vCPUs (AMD EPYC 9755).", "the phases, bands and saddle relaxed again in r²SCAN, in our DFT code, with steps from PET-MAD (96 atoms): 472 s on 8 vCPUs (AMD EPYC 9755).", "r²SCAN single points in our DFT code, with a search for lower electronic states (96 atoms): 288 s on 8 vCPUs (AMD EPYC 9755).", "the phases, bands and saddle relaxed again in PBEsol, in our DFT code, with steps from PET-MAD (96 atoms): 500 s on 8 vCPUs (AMD EPYC 9755).", "PBEsol single points in our DFT code, with a search for lower electronic states (96 atoms): 90 s on 8 vCPUs (AMD EPYC 9755).", "the phases, bands and saddle relaxed again in LDA, in our DFT code, with steps from PET-MAD (96 atoms): 468 s on 8 vCPUs (AMD EPYC 9755).", "LDA single points in our DFT code, with a search for lower electronic states (96 atoms): 70 s on 8 vCPUs (AMD EPYC 9755).", "HSE06 single points in our DFT code, with a search for lower electronic states (96 atoms): 35 s on one H100.", "r²SCAN+rVV10 single points in our DFT code, with a search for lower electronic states and Berry phases (96 atoms): 444 s on 8 vCPUs (AMD EPYC 9755).", "r²SCAN single points in our DFT code, with a search for lower electronic states and Berry phases (96 atoms): 391 s on 8 vCPUs (AMD EPYC 9755).", "PBEsol single points in our DFT code, with a search for lower electronic states and Berry phases (96 atoms): 103 s on 8 vCPUs (AMD EPYC 9755).", "LDA single points in our DFT code, with a search for lower electronic states and Berry phases (96 atoms): 94 s on 8 vCPUs (AMD EPYC 9755)."]}